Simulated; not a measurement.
{"formula": "KNiScF6", "space_group": "Imma", "property": "magnetic ground state among collinear orders", "method": {"name": "r²SCAN+U (U = 2.4 eV on Ni)", "program": "dft", "known_error": "On oxides and halides with a U in our tests, it told rightly whether a magnet has a net moment or is an antiferromagnet in 158 of 184, missed measured ordered moments by 0.3 μB on average, and gave an order to 10 of 11 that really have none. Its competing phases and elements may have used any of our builds. Put on one zero, their energies agreed within 0.13 meV per atom in nine of ten, but about one magnetic run in fifty ended in another state."}, "notes": ["The moments are spins alone, and a site's is that within a sphere whose radius is about 0.4 of its atom's shortest bond.", "In our tests on five chlorides and bromides, the gap in r²SCAN with a U was up to 1.5 eV too narrow. We have tested no fluoride, whose gap may be several eV too narrow."], "caution": "Some of these results are doubtful; see the notes after them.", "structure": {"cell": {"a": 7.273, "b": 7.599, "c": 10.586}, "sites": [["K", "4e", 0, 0.25, 0.5605], ["Ni", "4c", 0.25, 0.25, 0.25], ["Sc", "4a", 0, 0, 0], ["F", "4e", 0, 0.25, 0.3162], ["F", "4e", 0, 0.25, 0.9307], ["F", "16j", 0.203, 0.0611, 0.1195]], "relaxed_in": "r²SCAN+U (U = 2.4 eV on Ni)", "starting_structure": "a calculated one from the Alexandria database"}, "values": {"magnetic_order": "antiferromagnetic", "kind_of_order_is_decided_in_this_method": true, "net_moment_μB_per_formula_unit": 0.0, "site_moments_μB": {"Ni": [1.74, -1.74]}, "list_of_orders": [{"order": "spins opposed in all of the Ni–Ni pairs at 3.64 Å and none at 6.52 Å", "energy_meV_per_magnetic_atom": -8.3}, {"order": "spins opposed in all of the Ni–Ni pairs at 3.64 Å and half at 6.52 Å", "energy_meV_per_magnetic_atom": -8.2}, {"order": "the ground state's order (spins opposed in all of the Ni–Ni pairs at 3.64 Å and all at 6.52 Å)", "energy_meV_per_magnetic_atom": -8.2}, {"order": "spins opposed in half of the Ni–Ni pairs at 3.64 Å and half at 6.52 Å", "energy_meV_per_magnetic_atom": -4.2}, {"order": "parallel spins", "energy_meV_per_magnetic_atom": 0}]}, "ground_state": {"method": "r²SCAN+U", "program": "dft", "energy_above_hull_meV_per_atom": 61}, "notes_on_the_results": {"notes": ["By their coarse meshes of k-points, the list's energies can be several meV off.", "Spins are opposed in all of the Ni–Ni pairs at 3.64 Å. The spins form alternating (101) layers, 3.0 Å apart.", "This is the lowest state found from eight collinear starts. The list's distances and energies, per Ni, are from rougher runs with fewer k-points, on the structure relaxed from parallel spins. With the full k-points, and relaxed only where that promised a gain, this state lies 8.2 meV per Ni below parallel spins. Relaxing this order promised next to no gain, so its structure is the one to which the parallel start relaxed. The order that is lowest in the list has no final run to set against this one, so the pattern of the opposed spins is in doubt. The list leaves out further states, from −0.4 up."]}}